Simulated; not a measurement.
{"formula": "Ti4Ru5Ge", "space_group": "P4/mmm", "property": "relaxed structure and formation energy", "method": {"name": "r²SCAN", "program": "dft", "known_error": "On alloys and other crystals with few anions or none in our tests, it missed measured formation enthalpies by 0.05 eV per atom and volumes by 1.5% on average. Its competing phases and elements may have used any of our builds. Put on one zero, their energies agreed within 0.13 meV per atom in nine of ten, but about one magnetic run in fifty ended in another state."}, "notes": ["A learned potential took the relaxation's first steps, and DFT finished it. No distortion of lower symmetry was looked for, except any that an order of spins or orbitals brings, so the crystal may be unstable against one.", "The hull is built from a list of measured and predicted phases of these elements, in the same method. Most of those were relaxed by a learned potential and then loosely by DFT, which in a few left the potential's cell as it was.", "In our tests the cohesive energies of 22 transition metals missed by 0.4 eV per atom on average, and a compound carries its elements' errors in proportion.", "The states at the Fermi level are averaged over about 0.1 eV.", "A label such as Ti1 counts that element's sites, in the structure's order.", "The formation energy is relative to ω-Ti (lower in r²SCAN than its usual form), hcp Ru and diamond Ge.", "Our list of phases has no other structure of this formula, so none was compared."], "values": {"formation_energy_eV_per_atom": -0.741, "energy_above_hull_meV_per_atom": 67, "cohesive_energy_eV_per_atom": 6.15, "band_gap_eV": 0.0, "states_at_fermi_level_per_eV_per_atom": 0.16, "unenhanced_sommerfeld_coefficient_mJ_per_K2_per_mol_of_atoms": 0.38, "density_g_per_cm3": 8.99, "volume_Å3_per_atom": 14.22, "magnetic_order": "none", "dimensions_of_bonding": 3, "is_polar": false, "nearest_neighbours_Å": {"Ru–Ge": 2.61, "Ti–Ru": 2.65}, "neighbours": {"Ti1": "8 Ru (4 at 2.65 and 4 at 2.66 Å) and 6 Ti (5 at 3.06 and 1 at 3.07 Å)", "Ti2": "8 Ru at 2.65 Å, 1 Ge at 2.98 Å and 5 Ti (4 at 3.06 and 1 at 3.07 Å)", "Ru1": "8 Ti at 2.65 Å and 6 Ru (4 at 3.06 and 2 at 3.07 Å)", "Ru2": "8 Ti (4 at 2.65 and 4 at 2.66 Å) and 6 Ru (5 at 3.06 and 1 at 3.07 Å)", "Ru3": "4 Ge at 2.61 Å, 4 Ti at 2.65 Å and 6 Ru (1 at 2.91 and 5 at 3.06 Å)", "Ge": "8 Ru at 2.61 Å, 2 Ti at 2.98 Å and 4 Ge at 3.06 Å"}, "lowest_mixture_of_other_formulas": [{"formula": "TiRu", "space_group": "Pm-3m", "share_of_atoms": 0.6, "formation_energy_eV_per_atom": -0.839, "structure_is_from": "the Materials Project"}, {"formula": "Ru2TiGe", "space_group": "Fm-3m", "share_of_atoms": 0.4, "formation_energy_eV_per_atom": -0.764, "structure_is_from": "the Materials Project"}], "energy_above_that_mixture_meV_per_atom": 67}, "structure": {"cell": {"a": 3.062, "c": 15.163}, "sites": [["Ti", "2g", 0, 0, 0.1009], ["Ti", "2g", 0, 0, 0.3033], ["Ru", "1c", 0.5, 0.5, 0], ["Ru", "2h", 0.5, 0.5, 0.2024], ["Ru", "2h", 0.5, 0.5, 0.404], ["Ge", "1b", 0, 0, 0.5]], "relaxed_in": "r²SCAN", "before_relaxation": {"source": "a calculated one from the Alexandria database", "space_group": "P4/mmm", "cell": {"a": 3.081, "c": 15.279}, "sites": [["Ti", "2g", 0, 0, 0.1008], ["Ti", "2g", 0, 0, 0.3028], ["Ru", "1c", 0.5, 0.5, 0], ["Ru", "2h", 0.5, 0.5, 0.2019], ["Ru", "2h", 0.5, 0.5, 0.4031], ["Ge", "1b", 0, 0, 0.5]]}}, "notes_on_the_results": {"notes": ["No lower state came from starting with parallel spins.", "Its electrons could fill whole bands, but these overlap the next by at least 1.27 eV."]}, "run_times": {"relaxation_and_ground_state": ["The learned potential PET-MAD, first guess at the structure, which DFT may not use (10 atoms): 11 s on 4 vCPUs (AMD EPYC).", "r²SCAN single point, 5 runs (10 atoms): from 10 s (256 k-points, light settings) to 21 s (256 k-points, spin-polarised, light settings) on 4 vCPUs, summing to 75 s.", "r²SCAN relaxation (10 atoms, 288 k-points, 6 steps): 10 s on 16 vCPUs (AMD EPYC).", "r²SCAN single point with band energies (10 atoms, 324 k-points, bands at 162 k-points): 9 s on 16 vCPUs (AMD EPYC).", "Together these used 11 vCPU-minutes."]}}